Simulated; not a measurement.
{"formula": "Ni2AlO4", "space_group": "Imma", "property": "magnetic moments under pressure", "method": {"name": "r²SCAN+U (U = 2.4 eV on Ni), from cells of slightly less and more volume with the shape and atoms relaxed, at 0 K", "program": "dft", "known_error": "In our tests of r²SCAN on three strongly magnetic metals, the net moment's fall with pressure was within 12% of the measured one in two of them, but three times too small in YFe₂, and in 29 crystals whose d ln m/d ln V was 1 or more, another meta-GGA found no magnetic order in half, and typically differed by a factor of two in the rest."}, "notes": ["The remaining notes are on the crystal's structure and ground state.", "r²SCAN+U can choose the wrong magnetic order, or give one to a crystal that really has none."], "caution": "Some of these results are doubtful; see the notes after them.", "structure": {"cell": {"a": 6.086, "b": 5.737, "c": 7.641}, "sites": [["Ni", "4c", 0.25, 0.25, 0.25], ["Ni", "4e", 0, 0.25, 0.6018], ["Al", "4a", 0, 0, 0], ["O", "8h", 0, 0.022, 0.247], ["O", "8i", 0.2059, 0.25, 0.002]], "relaxed_in": "r²SCAN+U (U = 2.4 eV on Ni)", "starting_structure": "a calculated one from the Materials Project"}, "values": {"log_moment_slope_with_log_volume": 0.88, "hydrostatic_bulk_modulus_GPa": 165}, "ground_state": {"method": "r²SCAN+U", "program": "dft", "energy_above_hull_meV_per_atom": 55, "magnetic_order": "ferrimagnetic"}, "notes_on_the_results": {"notes": ["With 2% less and more volume (steps of 0.02 in ln V), and the shape and atoms relaxed, in the same magnetic order, the pressure changes by +3.29 and −3.30 GPa, which is a bulk modulus of 165 GPa. Each 1% of volume changes a by −0.04%, b by 0.22% and c by 0.82%.", "The integral of the spin density's size, which is 0.50 μB per atom, changes by −1.90% when squeezed and by +1.60% when stretched, so d ln m/d ln V is 0.88. The net moment doesn't change.", "Its elastic constants didn't settle whether the structure is mechanically stable, and these results are for it with its symmetry kept.", "The remaining notes are on the crystal's structure and ground state.", "The crystal comes out as a metal with its U, which suits insulators: a U favours moments, and an order of charges or orbitals that would open a gap can be missed."]}, "run_times": {"this_property": ["r²SCAN+U relaxation in a fixed cell, 8 runs (14 atoms, 9×9×9 k-mesh, spin-polarised): from 19 s (2 steps) to 38 s (4 steps) on 16 vCPUs (AMD EPYC), summing to 3.9 min."]}}